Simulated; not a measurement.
{"material": "amorphous InGaZnO₄", "nominal_atomic_percent": {"Ga": 14.29, "In": 14.29, "O": 57.14, "Zn": 14.29}, "how_its_cells_were_made": "The learned potential PET-MAD-S 1.6 cooled 6 melts of about 98 atoms (starting temperature 3200 to 3600 K) at 70 to 230 K/ps, with its pressure corrected to DFT's, to 45% of their starting temperature, and then to 300 K in a few ps. VASP, in r²SCAN+rVV10 without spin, then relaxed each glass's atoms and volume at 0 K. Springs kept the hot anions from pairing. So fast a quench leaves more disorder than a real glass has, and the composition may really crystallise or unmix.", "cells": 6, "density": {"method": "The volume that VASP's r²SCAN+rVV10 gave after the learned potential's quench.", "known_error": "It was 4% from the measured density (root mean square) in 45 oxide glasses and dense films.", "g_per_cm3": 5.98}, "thermal_conductivity": {"method": "Calculated by the harmonic theory of Allen and Feldman, in r²SCAN+rVV10 without spin, by our plane-wave PAW DFT code. That relaxed each cell's atoms again at its volume, to 0.003 eV/Å, and found its force constants by perturbation theory, at 500 eV and Γ. They were interpolated to 4×4×4 wavevectors, with the long-ranged forces of the Born charges. A mode's diffusivity sums its couplings to the others by the heat flux, and we gave that sum's delta function a Gaussian's standard deviation of 0.98 to 1 meV, which is four spacings of the lower half of the modes. The modes have Bose–Einstein statistics, and the structure is frozen at every temperature. Anharmonicity, the long free paths of sound waves, any electrons' heat and a film's interfaces are left out.", "known_error": "It usually reads low, and it failed its check on films. For about 55 bulk oxide glasses at room temperature, it gave a median 0.8 of the measured value, and 0.65 to 1.1 for eight in ten. About a quarter of those were measured as diffusivities, which we multiplied by our own heat capacities. For 19 oxide and nitride films the median was 0.8 too, but that range was 0.5 to 1.6, and it predicted the changes between one laboratory's films no better than assuming none. In–Zn and In–Ga–Zn oxides read 0.45 to 0.75, and no oxide of Hf or Zr could be checked. Other temperatures are nearly unchecked, and the cold values can be much lower still, as Si₃N₄'s was at 100 K.", "numerical_tests": "In tests on three to fourteen oxide cells each, other k-points, a higher cutoff or HSE06 moved the value at 300 K by under 2%. Twice the atoms moved Al₂O₃'s by 2%, and SiO₂'s by −1 ± 8%. VASP's force constants, with our own sum, agreed within 3% in two cells.", "cautions": ["Some of these results are doubtful; see the notes after them."], "at_300_k_w_per_m_k": 0.783, "its_standard_error_over_the_cells": 0.01, "by_cell_at_300_k_w_per_m_k": {"1": 0.827, "2": 0.768, "3": 0.769, "4": 0.742, "5": 0.815, "6": 0.779}, "thermal_diffusivity_at_300_k_mm2_per_s": 0.302, "by_temperature_w_per_m_k": {"100 K": 0.462, "150 K": 0.595, "200 K": 0.682, "250 K": 0.742, "300 K": 0.783, "400 K": 0.833, "500 K": 0.86, "600 K": 0.876}, "notes_on_the_results": {"cautions": ["In cell 6, some interpolated modes away from Γ are imaginary, and are left out."]}}, "minimum_thermal_conductivity": {"method": "Cahill and Pohl's formula, for comparison, with the speeds of sound from Voigt's averages of VASP's r²SCAN+rVV10 elastic constants. For those a learned potential proposed how the ions follow a strain.", "known_error": "For about 75 oxides and nitrides, the value at 300 K was a median 1.0 times the measured one, and 0.7 to 1.6 for eight in ten. Such cells' Young's moduli average about a fifth under the measured ones, so the speeds are probably a tenth low.", "longitudinal_and_transverse_speeds_km_per_s": [5.06, 2.54], "at_300_k_w_per_m_k": 0.94, "at_high_temperature_w_per_m_k": 1.1}, "thermodynamics": {"method": "Our harmonic sums over the same r²SCAN+rVV10 modes of our DFT code, at constant volume.", "known_error": "They weren't checked against measurements. They leave out anharmonicity, expansion, the glass transition and the configurational entropy.", "heat_capacity_j_per_g_k": {"100 K": 0.198, "150 K": 0.284, "200 K": 0.35, "250 K": 0.399, "300 K": 0.434, "400 K": 0.478, "500 K": 0.503, "600 K": 0.518}, "vibrational_entropy_at_300_k_j_per_k_and_mole_of_atoms": 21.9, "zero_point_energy_mev_per_atom": 62.9}, "vibrations": {"method": "Our sums over the same harmonic r²SCAN+rVV10 modes and Allen–Feldman diffusivities of our DFT code, with the cells pooled. A participation ratio is 1 where all atoms share a mode's energy equally.", "known_error": "They weren't checked against measurements. In four cells of various glasses, VASP's wavenumbers agreed within about 5 cm⁻¹ (root mean square). So small a cell describes the lowest band poorly, and overstates a localised mode's participation ratio.", "columns": ["per cent of the modes", "their mean diffusivity in mm²/s", "per cent of the conductivity at 300 K", "their mean participation ratio at Γ", "per cent of the infrared intensity at Γ, by the Born charges of every cell"], "by_wavenumber_per_cm": {"0 to 50": [1.8, 0.861, 6.4, 0.24, 0.2], "50 to 100": [9.6, 0.46, 18.5, 0.3, 1.3], "100 to 150": [12.5, 0.401, 20.6, 0.34, 2.6], "150 to 200": [10.0, 0.373, 14.9, 0.39, 4.3], "200 to 250": [9.0, 0.296, 10.3, 0.39, 5.4], "250 to 300": [7.4, 0.208, 5.7, 0.37, 6.5], "300 to 350": [6.5, 0.175, 4.0, 0.29, 8.6], "350 to 400": [5.4, 0.189, 3.4, 0.25, 11.6], "400 to 450": [5.2, 0.194, 3.0, 0.2, 14.2], "450 to 500": [5.9, 0.21, 3.5, 0.23, 13.8], "500 to 550": [6.3, 0.216, 3.5, 0.23, 11.2], "550 to 600": [5.8, 0.196, 2.7, 0.22, 6.8], "600 to 650": [5.4, 0.164, 1.9, 0.18, 6.0], "650 to 700": [4.6, 0.125, 1.1, 0.14, 3.8], "700 to 750": [3.6, 0.08, 0.5, 0.08, 2.6], "750 to 800": [0.9, 0.027, 0.0, 0.04, 0.7], "800 to 850": [0.1, 0.015, 0.0, 0.01, 0.2]}}, "dielectric_response": {"method": "Perturbation theory in r²SCAN+rVV10 by our DFT code, on a shifted 2×2×2 mesh, with the ions' part from the harmonic modes at Γ. One soft mode can dominate that part in a cell, so these are medians over every cell.", "known_error": "These weren't themselves checked against measurements. In 356 oxide cells both constants were a median 2% above those of a method in VASP, whose static constant erred by about 25% against measured oxides. That one was 1.6 to 1.8 times too high for five of nine films with much La or Zr, and only 0.4 to 0.6 of the four highest measured constants, those of Nb₂O₅, SrTa₂O₆, LaLuO₃ and a bismuth borate.", "electronic_dielectric_constant": 4.16, "static_dielectric_constant": 13.8, "mean_born_charges_e": {"Ga": 2.91, "In": 3.24, "O": -2.06, "Zn": 2.13}}, "notes_on_the_results": {"remarks": ["1 of the 6 melts showed Bragg peaks at first, and ended amorphous only when cooled again, faster."]}, "run_times": ["r²SCAN+rVV10 relaxation, perturbation theory with a field and Allen–Feldman sums in our DFT code, 6 runs (98 atoms): 531 to 751 s each on 16 vCPUs (AMD EPYC)."]}